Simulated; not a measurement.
{"formula": "Sr(NO3)2", "space_group": "Pa-3", "property": "point defect", "of": {"defect": "Er on Sr's site"}, "method": {"name": "r²SCAN supercell at one k-point, searched from several starting structures in PBEsol, corrected for its size, and set against HSE06's band edges, with the 4f electrons of Er held in the core, as many as Er³⁺ has", "program": "VASP 6.6.1, with our DFT code for the band edges and the permittivity, and pydefect 0.10.1 for the correction", "known_error": "This sort of defect wasn't checked systematically, but donors' levels deeper than 0.1 eV were 0.4 eV from measured ones on average, and anion vacancies' 0.6 eV; any level at which the 4f shell of Er gains or loses an electron is missing, and so is any charge that needs one; formation energies were 0.5 eV off for Schottky and Frenkel pairs, nearly all in halides, and a like calculation of neutral oxygen vacancies was 0.8 eV off."}, "notes": ["The remaining notes are on the crystal's structure and ground state.", "The gap in r²SCAN is typically 20 to 30% too narrow, by our tests."], "caution": "Some of these results are doubtful; see the notes after them.", "structure": {"cell": {"a": 7.767}, "sites": [["Sr", "4a", 0, 0, 0], ["N", "8c", 0.3412, 0.3412, 0.3412], ["O", "24d", 0.0273, 0.7296, 0.7806]], "relaxed_in": "r²SCAN", "starting_structure": "a measured one from the Crystallography Open Database"}, "values": {"host_band_gap_eV": 5.88, "stable_charges": [1, 0, -1], "further_charges_may_be_stable": true, "transition_levels": [{"charges": "+1/0", "above_valence_band_eV": 4.13, "below_conduction_band_eV": 1.75}, {"charges": "0/-1", "above_valence_band_eV": 4.99, "below_conduction_band_eV": 0.89}], "formation_energy_with_fermi_level_at_valence_band_top_eV": {"+1": 0.09, "0": 4.22, "-1": 9.21}, "formation_energy_with_fermi_level_in_mid_gap_eV": 3.03, "growth_for_these_energies": {"chemical_potentials_from_elements_at_0_K_eV": {"Er": -9.24, "Sr": -5.45}, "in_equilibrium_with": ["N₂ gas at 1000 K and 1 bar", "solid SrO from the Materials Project", "solid SrEr₂O₄ from the Materials Project"]}, "unpaired_electrons_outside_4f_shells": {"+1": 0, "0": 1, "-1": 0}, "capture_of_a_carrier": {"charge_before": 0, "captures": "hole", "zero_phonon_line_eV": 4.13, "relaxation_energy_eV": 2.17, "mean_phonon_energy_meV": 81, "huang_rhys_factor": null, "classical_barrier_to_nonradiative_capture_eV": 0.44, "emission_peak_if_radiative_eV": 1.96, "emission_width_at_300_K_eV": 1.03}}, "ground_state": {"method": "r²SCAN", "program": "our DFT code", "energy_above_hull_meV_per_atom": 0, "magnetic_order": "none"}, "notes_on_the_results": {"notes": ["Charges from +1 to −3 were calculated, in a supercell of 72 atoms whose images lie 11.0 Å apart. There, at one mean-value k-point, away from Γ, VASP relaxed 20 defect structures with PBEsol, and then, with r²SCAN, the best at each charge that the defect held. A relaxation stops, often at its first step in the second functional, once it is predicted to gain under 4 meV more in the first or 8 meV in the second, and that gain is counted. One that runs out of steps may have up to 50 meV left. The size correction (after Kumagai and Oba) uses a static permittivity of 5.6.", "Aligned by the mean electrostatic potential, HSE06's valence-band top lies 0.93 eV below r²SCAN's, and its conduction-band bottom 0.58 eV above r²SCAN's, whose gap is 4.36 eV with the supercell's settings. Unless it is said below, a deep level stays put while those edges move, so its depth changes by that edge's shift.", "At a charge of +1, it has 12 O at 2.36 to 3.00 Å and 6 N at 2.91 to 3.09 Å, where Sr had 12 O at 2.71 to 2.82 Å and 6 N at 3.17 Å. At a charge of 0, with one unpaired electron and 68% of the atoms' spin on one N and one O, it has 9 O at 2.28 to 2.59 Å and 6 N at 2.73 to 3.35 Å, where Sr had 12 O at 2.71 to 2.82 Å and 6 N at 3.17 Å (of which 3 O are now 3.22 to 3.54 Å away), and lies 0.5 Å off the site, and 2 O atoms have moved 0.7 to 0.8 Å towards the defect's site. At a charge of −1, it has 9 O at 2.15 to 2.79 Å and 5 N at 2.68 to 3.33 Å, where Sr had 12 O at 2.71 to 2.82 Å and 6 N at 3.17 Å (of which 1 N is now 3.50 Å away and 3 O are now 3.33 to 3.79 Å away), and lies 0.7 Å off the site, and 2 O atoms have moved 0.8 to 0.9 Å off their sites. At a charge of −2, with one unpaired electron and 48% of the atoms' spin on one N, it has 8 O at 2.16 to 2.54 Å and 4 N at 2.74 to 3.22 Å, where Sr had 12 O at 2.71 to 2.82 Å and 6 N at 3.17 Å (of which 2 N are now 3.49 to 3.55 Å away and 4 O are now 3.07 to 3.84 Å away), and lies 0.7 Å off the site, and 2 O atoms have moved 0.7 to 0.9 Å off their sites.", "By these energies the crystal can't form from N₂ and O₂ at 1000 K and 1 bar (−1.03 eV for N and −1.10 eV for O), so the growth that needs the least of those gases is taken, whether or not it is the best.", "At a charge of 0 the defect can capture a hole from the valence-band top, which frees 4.13 eV. The atoms then move, by 5.7 amu^½ Å in mass-weighted distance, and give 2.17 eV to phonons, so the emission peaks at 1.96 eV. Of that relaxation, 0.33 eV is the correction for the cell's size, mostly for the ions' polarisation beyond it. The motion and its forces are only those within the cell. By the forces that set off that motion, the phonons' mean energy is 81 meV, and so the Huang–Rhys factor is 27. That makes the band 0.99 eV wide at half its height in the cold, and 1.03 eV at 300 K. The two states' parabolas cross 0.44 eV up, which is the classical barrier to capture without light. Any error in HSE06's gap passes into these energies. Stiff modes rule the phonons' mean energy, and far softer ones the atoms' motion, so that Huang–Rhys factor can't be trusted. This isn't the light of a transition within Er's own d or f shells, which wasn't calculated. The hole is taken from its band's edge, though by this method it first traps itself in this crystal, by 1.00 eV, which would lower the zero-phonon line by as much. In our tests in GaN, this method's emission peaks were 0.15 to 0.9 eV too low.", "At a charge of −3 at least one starting structure didn't settle, or rearranged the whole cell, and is left out. The 4f electrons of Er are held in the core, so any band edge, level or trapping that they would bring is left out.", "At a charge of −2 the last electron lies on the host, is repelled by the defect, and is bound by less than the conduction-band bottom moves from r²SCAN to HSE06, so that charge isn't counted. Whether a charge more negative than −1 is stable isn't known, since that turns on an energy that this method can't give.", "These numbers aren't settled, and are only for information. With the Fermi level at the valence-band top, the formation energy came out at 14.89 eV at a charge of −2 and 21.34 eV at −3. Counted from the valence-band top, the runs put the level (−1/−2) at 5.68 eV.", "By this method, the last electron at a charge of −1 is bound hardly more deeply, if at all, than one that traps itself in the perfect crystal, which gains 1.58 eV with its self-interaction avoided. So it may belong or pass to the host, and that charge may not be stable. Only the nearest neighbours are listed, so longer bonds may be left out. HSE06 often makes so wide a gap too narrow, by a few tenths of an eV or, in the widest, by over 2 eV, so levels may lie further from one edge or both than is given, and one just inside the true gap may be missed. The edges' error also passes into the formation energies of charged states, and of those with a shallow or localised carrier."]}, "run_times": {"this_property": ["Our DFT code, r²SCAN single point (36 atoms, 3×3×3 k-mesh): 7 s on 4 vCPUs (Intel Xeon 6975P-C).", "Our DFT code, HSE06 single point (36 atoms, 3×3×3 k-mesh): 44 s on 16 vCPUs (AMD EPYC).", "Our DFT code, HSE06 single point with band energies (36 atoms, 3×3×3 k-mesh, bands at 1 k-point): 76 s on 16 vCPUs (AMD EPYC).", "Our DFT code, r²SCAN single point with band energies (36 atoms, 54 k-points, bands at 4 k-points): 16 s on 4 vCPUs (AMD EPYC).", "Our DFT code, r²SCAN DFPT Γ-point phonons, permittivity and Born charges with their ground state (36 atoms, 3×3×3 k-mesh, further k-points of its own for the field's response): 47 s on 16 vCPUs (AMD EPYC).", "pydefect, finite-size charge corrections, 23 runs: 2 to 3 s each on 4 vCPUs, summing to 61 s.", "Its runs, timed or not, include those on the perfect crystal, and any on an element, but not those behind its hull of competing phases."]}}